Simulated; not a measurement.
{"material": "amorphous Si₇₄Mg₂₆ oxide", "family": "silicate glasses and oxynitrides", "design": {"base": "Si", "second": "Mg", "second_percent": 26, "third": null, "third_percent": 0, "fourth": null, "fourth_percent": 0, "nitrogen": 0}, "nominal_atomic_percent": {"Mg": 9.49, "O": 63.5, "Si": 27.01}, "method": "One cell of this glass, which learned potentials quenched from the melt and DFT then relaxed. One cell's values scatter about the glass's. Springs kept the hot anions from pairing. So fast a quench leaves more disorder than a real glass has, and the composition may really crystallise or unmix. VASP then calculated the cells in r²SCAN+rVV10 at one k-point, without spin. A cell counts as relaxed if no force is over 0.15 eV/Å. A learned potential proposes how the ions follow a strain or a field, and directions in which it slides are pinned. That can leave one cell's modulus a fifth too high. The moduli are Voigt's averages, an upper bound. Neighbours are counted within 1.32 times the cation's usual distance to its three nearest anions, and their means are over the cations. The mean bond length averages each kind of bond's median. The formation energy is from the elements' crystals and molecules, whose runs had their own cutoff and k-meshes, with no correction. The electrons' responses are plain r²SCAN's. The spectrum is of independent electrons on a finer mesh, with the empty bands raised by HSE06's shift. Tauc's line is fitted where α is 30,000 to 200,000 per cm, and no gap is given where it ends well below the cells' lowest transitions. The index is at 633 nm, from ε∞ in a finite field, with that spectrum's dispersion.", "check_against_measurements": {"summary": "Against measurements on dense films and bulk glasses of oxides and oxynitrides, this method's mean error, and its root-mean-square error in a change, were: density 1% low and 5% (45 cases); Young's modulus 18% low and 21% (29 cases); index 1% high and 3% (34 cases); dielectric constant κ 3% low and 37% (76 cases); Tauc gap 13% low and 23% (31 cases, and 1 with no value). Over amorphous materials of all sorts, they were 1% high and 2% for 50 bond lengths, and 1% high and 13% for 53 coordination numbers. No formation energy or thermal conductivity was compared.", "properties": {"density": {"bar": "met", "least_change_taken_as_resolved": "12%"}, "Young's modulus": {"bar": "missed, with an error in a change of 21% (23% among films), against a bar of 11% and 64% for predicting no change", "least_change_taken_as_resolved": "26%"}, "refractive index": {"bar": "missed, with an error in a change of 4.1% among films, against a bar of 3.5% and 19% for predicting no change", "least_change_taken_as_resolved": "7%"}, "dielectric constant κ": {"bar": "missed, with an error in a change of 37% (45% among films), against a bar of 15% and 90% for predicting no change", "least_change_taken_as_resolved": "57%"}, "Tauc gap": {"bar": "missed, with an error in a change of 23%, against a bar of 9% and 39% for predicting no change", "least_change_taken_as_resolved": "26%"}, "mean bond length": {"bar": "missed, with an error in a change of 2.7% among films, against a bar of 2% and 22% for predicting no change", "least_change_taken_as_resolved": "4%"}, "mean coordination number": {"bar": "missed, with an error in a change of 13% (15% among films), against a bar of 10% and 69% for predicting no change", "least_change_taken_as_resolved": "17%"}}}, "atoms_in_the_cell": {"Mg": 9, "O": 63, "Si": 27}, "density_g_per_cm3": 2.427, "youngs_modulus_gpa": 67.508, "mean_coordination": 4.167, "mean_bond_length_angstrom": 1.736, "formation_energy_ev_per_atom": -2.952, "static_dielectric_constant": 5.262, "refractive_index": 1.513, "tauc_gap_ev": 6.43, "bulk_modulus_gpa": 38.214, "shear_modulus_gpa": 27.998, "electronic_dielectric_constant": 2.264, "hse06_gap_between_levels_at_gamma_ev": 5.912, "failures": [], "structure_from_the_learned_potential": {"cubic_cell_side_angstrom": 11.095, "positions_angstrom": {"Mg": [[3.08, 8.532, 3.887], [5.73, 9.36, 4.717], [5.258, 10.596, 7.896], [5.227, 5.014, 8.692], [4.206, 0.634, 10.588], [8.43, 5.467, 9.438], [8.492, 8.268, 10.324], [10.081, 1.303, 5.896], [8.32, 10.215, 2.475]], "O": [[5.407, 10.896, 5.885], [8.308, 9.868, 9.316], [5.872, 8.659, 8.271], [0.894, 1.911, 4.148], [2.622, 3.026, 7.735], [2.125, 3.327, 10.302], [6.383, 5.435, 10.201], [6.447, 7.949, 10.914], [0.914, 6.033, 4.663], [0.886, 4.774, 8.343], [4.489, 1.142, 3.714], [9.459, 4.925, 7.767], [4.026, 7.665, 9.931], [6.869, 3.122, 1.356], [2.299, 0.865, 6.177], [3.808, 0.755, 8.41], [2.81, 7.534, 7.603], [3.279, 5.692, 5.806], [5.024, 10.141, 10.018], [4.785, 6.547, 1.145], [10.048, 6.771, 2.947], [7.831, 3.095, 9.229], [4.513, 9.636, 3.125], [10.427, 9.4, 3.059], [7.681, 9.787, 4.26], [7.22, 5.765, 1.523], [5.268, 4.641, 2.852], [8.754, 1.743, 0.106], [3.631, 0.43, 1.28], [9.42, 1.057, 8.673], [10.342, 3.314, 9.567], [1.386, 7.163, 9.84], [7.829, 7.162, 8.712], [7.332, 5.934, 6.637], [1.341, 8.542, 4.603], [8.624, 10.715, 6.689], [0.302, 7.813, 1.005], [6.847, 0.82, 8.249], [4.473, 2.201, 6.163], [9.821, 6.601, 10.385], [2.312, 4.004, 3.897], [10.824, 2.748, 6.92], [8.184, 3.512, 6.03], [6.616, 1.963, 4.726], [7.185, 0.421, 1.73], [7.781, 4.064, 3.567], [4.316, 8.106, 5.406], [0.749, 5.248, 0.417], [5.224, 6.526, 7.389], [6.11, 1.595, 10.6], [3.162, 4.574, 1.234], [9.838, 8.742, 5.511], [7.221, 8.422, 6.26], [2.361, 10.869, 3.612], [3.254, 5.362, 9.065], [10.782, 4.202, 3.389], [5.306, 3.149, 8.572], [1.196, 2.952, 1.7], [0.197, 10.856, 5.161], [3.201, 6.359, 3.259], [8.869, 8.657, 1.246], [9.159, 1.768, 4.301], [9.532, 5.672, 5.236]], "Si": [[8.59, 5.031, 6.353], [10.56, 5.683, 4.025], [0.989, 3.246, 3.282], [2.238, 4.066, 8.857], [6.813, 7.345, 7.477], [1.585, 0.589, 4.763], [3.832, 11.086, 2.775], [8.297, 11.03, 8.293], [6.214, 6.397, 0.38], [0.242, 6.679, 10.915], [2.409, 5.506, 4.473], [5.263, 1.24, 5.131], [9.16, 2.249, 9.738], [4.092, 5.499, 2.146], [6.436, 2.217, 9.092], [6.808, 4.386, 2.34], [11.075, 9.294, 4.597], [3.925, 7.026, 6.508], [8.366, 9.409, 5.663], [1.773, 4.022, 0.635], [10.69, 3.846, 8.019], [5.349, 8.627, 9.833], [10.167, 8.119, 2.029], [7.98, 2.771, 4.579], [3.329, 1.685, 7.185], [7.227, 1.651, 0.779], [2.805, 6.999, 9.128]]}}, "structure_relaxed_by_dft": {"cubic_cell_side_angstrom": 11.075, "positions_angstrom": {"Mg": [[3.069, 8.53, 3.873], [5.719, 9.328, 4.698], [5.234, 10.567, 7.877], [5.228, 5.017, 8.689], [4.182, 0.643, 10.543], [8.418, 5.465, 9.445], [8.496, 8.259, 10.288], [10.08, 1.296, 5.909], [8.289, 10.185, 2.445]], "O": [[5.393, 10.867, 5.87], [8.264, 9.848, 9.275], [5.85, 8.639, 8.251], [0.903, 1.896, 4.134], [2.619, 3.039, 7.695], [2.146, 3.317, 10.274], [6.379, 5.429, 10.202], [6.451, 7.947, 10.902], [0.897, 6.015, 4.658], [0.885, 4.78, 8.341], [4.467, 1.141, 3.701], [9.43, 4.914, 7.768], [4.034, 7.645, 9.933], [6.839, 3.125, 1.352], [2.311, 0.855, 6.159], [3.805, 0.766, 8.394], [2.815, 7.544, 7.599], [3.264, 5.682, 5.806], [5.018, 10.133, 9.992], [4.794, 6.566, 1.176], [10.006, 6.755, 2.947], [7.814, 3.094, 9.206], [4.517, 9.613, 3.103], [10.406, 9.382, 3.061], [7.661, 9.761, 4.231], [7.223, 5.765, 1.542], [5.265, 4.645, 2.872], [8.719, 1.736, 0.107], [3.613, 0.435, 1.261], [9.4, 1.056, 8.648], [10.33, 3.305, 9.565], [1.39, 7.159, 9.836], [7.808, 7.143, 8.7], [7.307, 5.921, 6.617], [1.336, 8.508, 4.603], [8.598, 10.702, 6.658], [0.316, 7.795, 1.025], [6.824, 0.828, 8.219], [4.479, 2.206, 6.14], [9.806, 6.595, 10.377], [2.312, 3.995, 3.889], [10.818, 2.756, 6.907], [8.15, 3.482, 6.041], [6.616, 1.933, 4.69], [7.136, 0.414, 1.726], [7.781, 4.043, 3.57], [4.304, 8.093, 5.387], [0.752, 5.232, 0.421], [5.21, 6.512, 7.375], [6.086, 1.596, 10.572], [3.171, 4.588, 1.222], [9.809, 8.718, 5.506], [7.192, 8.409, 6.241], [2.362, 10.822, 3.598], [3.258, 5.362, 9.043], [10.763, 4.187, 3.361], [5.276, 3.154, 8.555], [1.222, 2.931, 1.687], [0.203, 10.826, 5.16], [3.188, 6.356, 3.264], [8.85, 8.643, 1.236], [9.169, 1.753, 4.307], [9.501, 5.632, 5.226]], "Si": [[8.563, 5.006, 6.354], [10.526, 5.659, 4.013], [0.994, 3.23, 3.268], [2.244, 4.065, 8.831], [6.794, 7.329, 7.46], [1.59, 0.574, 4.748], [3.829, 11.061, 2.753], [8.27, 11.018, 8.259], [6.214, 6.399, 0.401], [0.249, 6.667, 10.907], [2.393, 5.495, 4.472], [5.259, 1.232, 5.11], [9.141, 2.244, 9.722], [4.091, 5.503, 2.157], [6.413, 2.222, 9.067], [6.803, 4.381, 2.351], [11.052, 9.268, 4.599], [3.913, 7.019, 6.497], [8.339, 9.39, 5.642], [1.787, 4.012, 0.629], [10.671, 3.847, 8.016], [5.35, 8.616, 9.823], [10.144, 8.101, 2.03], [7.978, 2.748, 4.579], [3.33, 1.694, 7.16], [7.19, 1.651, 0.778], [2.807, 6.995, 9.12]]}}, "run_times": ["melt and quench on the learned potential PET-MAD-S 1.6 (with VASP's single points, to correct its pressure), 6 runs (99 to 101 atoms): 4,742 to 7,083 s each on 4 vCPUs (AMD EPYC, Intel Xeon).", "r²SCAN+rVV10 relaxation in VASP, 6 runs (99 to 101 atoms): 214 to 867 s each on 16 vCPUs (AMD EPYC, Intel Xeon).", "r²SCAN response to a field in VASP, 4 runs (99 to 101 atoms): 795 to 1,487 s each on 16 vCPUs (AMD EPYC, Intel Xeon).", "r²SCAN response to a field in VASP (again, by damped steps, as the Born charges had missed their sum rule) (99 atoms): 2,618 s on 16 vCPUs (AMD EPYC).", "r²SCAN+rVV10 force constants in VASP, 4 runs (99 to 101 atoms): 373 to 743 s each on 16 vCPUs (AMD EPYC, Intel Xeon).", "r²SCAN+rVV10 elastic constants in VASP, 6 runs (99 to 101 atoms): 732 to 1,144 s each on 16 vCPUs (AMD EPYC, Intel Xeon).", "HSE06 levels in VASP, 4 runs (99 to 101 atoms): 128 to 178 s each on 16 vCPUs (AMD EPYC).", "r²SCAN optical spectrum in VASP, 4 runs (99 to 101 atoms): 324 to 607 s each on 16 vCPUs (AMD EPYC, Intel Xeon)."]}